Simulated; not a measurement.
{"formula": "FeTiO3", "space_group": "P1", "property": "surface energy and band edges", "of": {"face": "(1 1 0)", "terminations": ["O, with Fe at 0.37 Å beneath it as cut", "O, with Fe at 0.33 Å beneath it as cut"]}, "method": {"name": "r²SCAN+U (U = 2.5 eV on Fe and 1.4 eV on Ti) on a slab", "program": "dft"}, "notes": ["The cut breaks 15.9 Fe–O (2.03 to 2.18 Å) and 7.9 Ti–O (2.08 to 2.11 Å) bonds per nm², for the two new faces together.", "The slab's two sides differ, so its energy and stress are their means, and any pair of numbers is in the order of the terminations.", "With a U, the d or f electrons at a face may have several states, and no other was sought.", "The slab is bare and stoichiometric. A learned potential (PET-OMat) chose its cut.", "The remaining notes are on the crystal's structure and ground state.", "The crystal's structure is within 0.1 Å of space group P-1.", "In our tests on oxides, the gap in r²SCAN with a U missed measured ones by 0.5 eV on average, and was about as often too wide as too narrow.", "r²SCAN+U can choose the wrong magnetic order, or give one to a crystal that really has none.", "With a U, an order of the d orbitals can distort a crystal far more than it really does."], "caution": "Some of these results are doubtful; see the notes after them.", "values": {"mean_surface_energy_J_per_m2": null, "ionisation_energy_eV": null, "electron_affinity_eV": null}, "structure": {"cell": {"a": 5.078, "b": 5.108, "c": 5.515, "alpha": 63.23, "beta": 89.99, "gamma": 60.24}, "sites": [["Fe", "1a", 0, 0, 0], ["Fe", "1a", 0.2948, 0.4211, 0.8707], ["Ti", "1a", 0.5012, 0.002, 0.497], ["Ti", "1a", 0.791, 0.4189, 0.3739], ["O", "1a", 0.0817, 0.2237, 0.1917], ["O", "1a", 0.2027, 0.1983, 0.6662], ["O", "1a", 0.426, 0.4856, 0.2057], ["O", "1a", 0.585, 0.5438, 0.6675], ["O", "1a", 0.6947, 0.8758, 0.2057], ["O", "1a", 0.8633, 0.9314, 0.6752]], "relaxed_in": "r²SCAN+U (U = 2.5 eV on Fe and 1.4 eV on Ti)", "starting_structure": "a measured one from the Crystallography Open Database", "slab": {"atoms": 60, "thickness_A": 25.3, "surface_cell": {"a": 5.11, "b": 5.52, "gamma": 63.3}}}, "ground_state": {"method": "r²SCAN+U", "program": "dft", "energy_above_hull_meV_per_atom": 0, "magnetic_order": "antiferromagnetic"}, "notes_on_the_results": {"notes": ["Those differ slightly, which adds to the error of any difference between the runs, and can by itself fail a check.", "As cut, the slab has an electric field inside, from a polar cut or from charge that passes between its sides, and it wasn't relaxed. Another termination of this face needn't have one. Such a field tilts a slab's levels, and makes its energy depend on its thickness. Its electrons may also have filled other orbitals than the crystal's, which can itself give a field. So its figures are unreliable, and none is given as a value.", "The remaining notes are on the crystal's structure and ground state.", "The crystal's relaxation began in space group R-3 with 10 atoms in the primitive cell, and didn't keep that symmetry."], "on_the_method": {"known_error": "None applies, since it gives no value."}}, "run_times": {"this_property": ["The learned potential PET-OMat, first guess at the structure, which DFT may not use (20 atoms): 10 s on 4 vCPUs (Intel Xeon).", "The learned potential PET-OMat, screening and relaxations of candidate slabs, 6 runs: from 68 s (at most 96 atoms, 1 face) to 7.4 min (at most 200 atoms, 8 faces) on 16 vCPUs, summing to 16 min.", "r²SCAN+U single point, 9 runs (spin-polarised): from 12 s (20 atoms, 48 k-points) to 5.4 min (100 atoms, 12 k-points, cell with vacuum) on 16 vCPUs (AMD EPYC), summing to 12 min.", "r²SCAN+U relaxation in a fixed cell, 3 runs (spin-polarised, 6 steps): from 64 s (20 atoms, 72 k-points) to 7.3 min (100 atoms, 8 k-points, cell with vacuum) on 16 vCPUs (AMD EPYC), summing to 11 min.", "r²SCAN+U single point with band energies (100 atoms, 12 k-points, bands at 29 k-points, spin-polarised, cell with vacuum): 6.2 min on 16 vCPUs (AMD EPYC).", "r²SCAN+U single point with band energies (20 atoms, 32 k-points, bands at 1 k-point, spin-polarised): 26 s on 4 vCPUs (AMD EPYC).", "HSE06 single point with band energies (20 atoms, 32 k-points, bands at 1 k-point, spin-polarised): 55 s on 16 vCPUs (AMD EPYC).", "HSE06 single point, unfinished (60 atoms, 6 k-points, spin-polarised, cell with vacuum): 20 h on 16 vCPUs (AMD EPYC).", "r²SCAN+U single point, with its SCF unconverged, 2 runs (spin-polarised, cell with vacuum): 14 min (60 atoms, 16 k-points) and 67 min (100 atoms, 12 k-points) on 16 vCPUs (AMD EPYC).", "r²SCAN+U single point, with its SCF unconverged, 2 runs (120 atoms, spin-polarised, cell with vacuum): 33 min (8 k-points) and 44 min (9 k-points) on 32 vCPUs (AMD EPYC).", "r²SCAN+U single point, 4 runs (spin-polarised, cell with vacuum): from 38 min (100 atoms, 12 k-points) to 3.9 h (60 atoms, 16 k-points) on 32 vCPUs, summing to 6.3 h.", "Together these used 597 vCPU-hours.", "These runs were for 5 cuts of its faces together."]}}